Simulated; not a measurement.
{"material": "Pm-3m YB₆(110) on Cmmm BiTi₈O₇(010)", "family": "joints between two conductors", "design": {"substrate": "BiTi8O7", "film": "YB6", "fit": 1}, "method": "One abrupt interface between two stoichiometric slabs in vacuum, at 0 K, with the film strained to the substrate. Indices are on the axes of each space group's standard setting. Each crystal was relaxed beforehand in r²SCAN+rVV10 in VASP. The learned potential PET-MAD ranked its faces and endings, and with D3 chose the arrangement, and but for magnetic metals and some other magnets set the film's thinning and inner displacements and each slab's far face, which DFT holds as they are. r²SCAN+rVV10 in our DFT code (PAW, 480 eV, dipole correction) relaxed up to 6 Å on each side of the interface, and the same atoms of each slab alone, for up to three pairs of endings. The values are those of the pair with the highest work of separation less the cost of its two cuts, which is the potential's less what the bare slabs gain in DFT.", "check_against_measurements": {"summary": "The works were compared with published values for 30 pairs. The 6 pairs of solid elements, whose values rest on estimated surface energies, were 0.27 J/m² off (root mean square), but the 24 of a metal on a carbide, nitride or boride, mostly measured as liquid drops and then raised by 28% (the median by which the solid metals' calculated surface energies exceed their liquids' measured surface tensions), were 1.3 J/m² too high on average, and their differences hardly beat predicting none (1.15 against 1.26 J/m²). The work functions of 41 faces, nearly all of elements, were 0.31 eV off, and 0.11 eV too low on average. Works between other compounds, and the distance, are unchecked. About a fifth of the library was added after this comparison: most of its magnets, ordered alloys and semimetals, every crystal of over 24 atoms, and those with Pr, Nd or a noble gas.", "properties": {"work of separation": {"bar": "missed, with an error in a change of 1.18 J/m², against a bar of 0.45 and 1.44 for predicting no change", "least_change_taken_as_resolved": "1.45 J/m²"}, "contact potential": {"bar": "missed, with an error in a change of 0.41 eV, against a bar of 0.30 and 0.82 for predicting no change", "least_change_taken_as_resolved": "0.45 eV"}}}, "warnings": ["Nothing tests how far the two crystals would react in time, or whether this interface could be grown. Other faces, endings or oxygen contents can give very different values."], "substrate": {"formula": "BiTi8O7", "space_group": "Cmmm", "lattice_lengths_A": [7.797, 16.784, 3.012], "face": "(010)", "cells_in_the_ending": 1, "outer_planes_before_relaxing": "BiTi₂O, O₂ at 2.0 Å, Ti₂O at 2.9 Å", "on_the_relaxed_bare_face": "each element's outermost atom lies at a depth of 0.0 Å for Bi, 0.2 Å for O and 0.5 Å for Ti", "bare_work_function_eV": 3.2}, "film": {"formula": "YB6", "space_group": "Pm-3m", "lattice_lengths_A": [4.086, 4.086, 4.086], "face": "(110)", "cells_in_the_ending": 1, "outer_planes_before_relaxing": "B₂, B₂ at 1.1 Å, YB₂ at 2.0 Å, B₂ at 2.9 Å", "on_the_relaxed_bare_face": "each element's outermost atom lies at a depth of 0.0 Å for B and 1.6 Å for Y", "note": "The lattice lengths are the unstrained crystal's, and the bare levels the strained film's.", "bare_work_function_eV": 5.72}, "fit": "2 cells of YB₆(110) on 2 of BiTi₈O₇(010), with [1-10] along [001], in 47.0 Å² and 120 atoms; the film is strained by +4.3% and −4.6% in the plane and −0.6% along its normal", "values": {"work_of_separation_J_per_m2": 2.31, "shortest_distance_across_A": 2.2, "contact_potential_eV": 2.51}, "standard_errors": {}, "definitions": {"work_of_separation_J_per_m2": "The energy to part the interface into two relaxed slabs, with the film still strained.", "shortest_distance_across_A": "The shortest distance between an atom of the substrate and one of the film.", "contact_potential_eV": "The film's work function less the substrate's, on the bare faces that join."}, "search": ["the learned potential PET-MAD, with D3's dispersion, relaxed 32 placings of 4 pairs of endings, and has a work of separation of 2.16 J/m² for this one", "BiTi₈O₇ ends, before relaxing and in one cell of its face, in BiTi₂O, O₂ at 2.0 Å, Ti₂O at 2.9 Å", "YB₆ ends, before relaxing and in one cell of its face, in B₂, B₂ at 1.1 Å, YB₂ at 2.0 Å, B₂ at 2.9 Å"], "other_endings": ["in the same DFT with YB₆ ending in YB₂, B₂ at 0.9 Å, B₂ at 2.0 Å, YB₂ at 2.9 Å, which ranks 0.62 J/m² behind: contact potential −0.30 eV and work of separation 1.68 J/m², with a bare work function of 2.90 eV for YB₆ and Y–O nearest across (its joined cell's furthest atom, of Y, moved 0.55 Å)", "in the same DFT with BiTi₈O₇ ending in O₂, Ti₂O at 0.9 Å, Ti at 1.4 Å, Ti at 3.0 Å and YB₆ ending in YB₂, B₂ at 0.9 Å, B₂ at 2.0 Å, YB₂ at 2.9 Å, which ranks 0.75 J/m² behind: contact potential −1.27 eV and work of separation 1.51 J/m², with a bare work function of 4.17 eV for BiTi₈O₇, a bare work function of 2.90 eV for YB₆ and B–O nearest across (its joined cell's furthest atom, of Y, moved 0.46 Å)"], "bonding": "shortest distance across 2.20 Å (B–Ti, the film's atom first); contacts within 1.17 times their covalent radii and 0.7 Å of both atoms' shortest: B–Ti 17.0 per nm² at 2.20–2.84 Å", "structure": {"cell_A": [[6.024, 0.0, 0.0], [0.0, 7.797, 0.0], [0.0, 0.0, 40.32]], "symbols": "O O Ti Ti O Ti Ti O Ti Ti O O Bi Ti Ti O O O Ti Ti O Ti Ti O Ti Ti O O Bi Ti Ti O O O Ti Ti O Ti Ti O Ti Ti O O Bi Ti Ti O O O Ti Ti O Ti Ti O Ti Ti O O Bi Ti Ti O Y B B B B B B Y B B B B B B Y B B B B B B Y B B B B B B Y B B B B B B Y B B B B B B Y B B B B B B Y B B B B B B", "substrate_atoms": 64, "positions_from_the_learned_potential_A": [[1.51, 5.39, 6.79], [1.51, 2.41, 6.79], [0.0, 6.32, 7.6], [0.0, 1.49, 7.6], [1.51, 0.01, 7.69], [1.51, 3.9, 8.0], [1.51, 0.0, 9.68], [1.51, 3.91, 10.03], [0.0, 5.33, 10.14], [0.0, 2.48, 10.14], [1.51, 6.39, 11.05], [1.51, 1.42, 11.05], [0.0, 3.9, 13.05], [1.51, 1.37, 13.05], [1.51, 6.43, 13.05], [0.0, 7.8, 13.05], [1.51, 1.37, 15.06], [1.51, 6.42, 15.06], [0.0, 2.47, 15.92], [0.0, 5.33, 15.92], [1.51, 3.9, 16.02], [1.51, 7.8, 16.48], [1.5, 3.9, 18.03], [1.51, 0.0, 18.43], [0.01, 1.43, 18.58], [0.01, 6.37, 18.58], [1.5, 2.52, 19.44], [1.5, 5.28, 19.44], [5.97, 7.79, 21.44], [1.55, 5.24, 21.49], [1.55, 2.54, 21.49], [0.02, 3.89, 21.53], [4.52, 5.39, 6.79], [4.52, 2.41, 6.79], [3.02, 6.32, 7.6], [3.02, 1.49, 7.6], [4.52, 0.01, 7.69], [4.52, 3.9, 8.0], [4.52, 0.0, 9.68], [4.52, 3.91, 10.03], [3.02, 5.33, 10.14], [3.02, 2.48, 10.14], [4.52, 6.39, 11.05], [4.52, 1.42, 11.05], [3.01, 3.9, 13.05], [4.52, 1.37, 13.05], [4.52, 6.43, 13.05], [3.01, 7.8, 13.05], [4.52, 1.37, 15.06], [4.52, 6.42, 15.06], [3.01, 2.47, 15.92], [3.01, 5.33, 15.92], [4.52, 3.9, 16.02], [4.52, 7.8, 16.48], [4.52, 3.9, 18.01], [4.51, 0.0, 18.43], [3.01, 1.45, 18.55], [3.0, 6.35, 18.55], [4.53, 2.51, 19.39], [4.53, 5.29, 19.38], [2.95, 7.79, 21.22], [4.47, 5.21, 21.42], [4.48, 2.58, 21.42], [2.99, 3.9, 21.26], [1.24, 0.0, 33.19], [3.95, 3.12, 33.53], [3.95, 0.78, 33.53], [3.07, 1.95, 32.76], [4.93, 1.95, 32.85], [1.9, 1.95, 31.58], [0.08, 1.95, 31.68], [4.24, 0.0, 30.9], [0.96, 3.12, 30.74], [0.95, 0.78, 30.74], [0.05, 1.95, 29.9], [1.83, 1.95, 29.86], [4.86, 1.95, 28.82], [3.07, 1.95, 28.81], [1.19, 0.0, 27.89], [3.98, 3.12, 27.97], [3.96, 0.78, 27.95], [3.12, 1.98, 27.05], [4.89, 1.96, 27.11], [1.89, 1.99, 25.96], [0.13, 1.96, 26.07], [3.8, 0.0, 25.16], [0.94, 3.12, 25.1], [0.97, 0.78, 25.16], [0.02, 1.91, 24.3], [1.78, 1.93, 24.18], [4.66, 1.84, 23.5], [3.14, 1.86, 23.21], [1.24, 3.9, 33.19], [3.95, 7.02, 33.53], [3.95, 4.68, 33.53], [3.07, 5.85, 32.76], [4.93, 5.85, 32.85], [1.9, 5.85, 31.58], [0.08, 5.85, 31.68], [4.24, 3.9, 30.9], [0.96, 7.01, 30.74], [0.95, 4.68, 30.74], [0.05, 5.85, 29.9], [1.83, 5.85, 29.86], [4.86, 5.85, 28.82], [3.07, 5.85, 28.81], [1.2, 3.9, 27.89], [3.96, 7.02, 27.95], [3.98, 4.68, 27.97], [3.12, 5.83, 27.05], [4.89, 5.85, 27.11], [1.89, 5.82, 25.96], [0.13, 5.84, 26.07], [4.16, 3.9, 25.14], [0.97, 7.02, 25.16], [0.94, 4.68, 25.1], [0.02, 5.89, 24.3], [1.78, 5.87, 24.18], [4.66, 5.96, 23.49], [3.14, 5.95, 23.21]], "relaxed_positions_A": [[1.51, 5.39, 6.79], [1.51, 2.41, 6.79], [0.0, 6.32, 7.6], [0.0, 1.49, 7.6], [1.51, 0.01, 7.69], [1.51, 3.9, 8.0], [1.51, 0.0, 9.68], [1.51, 3.91, 10.03], [0.0, 5.33, 10.14], [0.0, 2.48, 10.14], [1.51, 6.39, 11.05], [1.51, 1.42, 11.05], [0.0, 3.9, 13.05], [1.51, 1.37, 13.05], [1.51, 6.43, 13.05], [0.0, 7.8, 13.05], [1.51, 1.37, 15.06], [1.51, 6.42, 15.06], [0.0, 2.47, 15.92], [0.0, 5.33, 15.92], [1.51, 3.9, 16.02], [1.51, 7.8, 16.48], [1.51, 3.9, 18.03], [1.51, -0.0, 18.46], [0.0, 1.43, 18.59], [0.0, 6.37, 18.59], [1.49, 2.51, 19.44], [1.49, 5.28, 19.44], [5.99, 7.8, 21.51], [1.56, 5.26, 21.49], [1.56, 2.54, 21.49], [0.01, 3.9, 21.54], [4.52, 5.39, 6.79], [4.52, 2.41, 6.79], [3.02, 6.32, 7.6], [3.02, 1.49, 7.6], [4.52, 0.01, 7.69], [4.52, 3.9, 8.0], [4.52, 0.0, 9.68], [4.52, 3.91, 10.03], [3.02, 5.33, 10.14], [3.02, 2.48, 10.14], [4.52, 6.39, 11.05], [4.52, 1.42, 11.05], [3.01, 3.9, 13.05], [4.52, 1.37, 13.05], [4.52, 6.43, 13.05], [3.01, 7.8, 13.05], [4.52, 1.37, 15.06], [4.52, 6.42, 15.06], [3.01, 2.47, 15.92], [3.01, 5.33, 15.92], [4.52, 3.9, 16.02], [4.52, 7.8, 16.48], [4.52, 3.9, 18.01], [4.52, -0.0, 18.45], [3.01, 1.45, 18.56], [3.01, 6.35, 18.56], [4.53, 2.5, 19.39], [4.53, 5.29, 19.39], [2.95, 7.8, 21.24], [4.45, 5.25, 21.46], [4.45, 2.54, 21.46], [2.99, 3.9, 21.21], [1.27, 0.0, 33.28], [3.98, 3.12, 33.63], [3.98, 0.78, 33.63], [3.1, 1.95, 32.85], [4.96, 1.95, 32.95], [1.93, 1.95, 31.68], [0.11, 1.95, 31.78], [4.27, 0.0, 31.0], [0.99, 3.12, 30.83], [0.99, 0.78, 30.83], [0.08, 1.95, 30.0], [1.86, 1.95, 29.96], [4.89, 1.95, 28.91], [3.1, 1.95, 28.91], [0.92, 0.0, 28.07], [4.01, 3.13, 28.07], [3.99, 0.78, 28.02], [3.14, 2.0, 27.14], [4.91, 1.97, 27.19], [1.9, 2.02, 26.05], [0.15, 1.97, 26.14], [3.77, 0.0, 25.23], [0.94, 3.12, 25.13], [1.01, 0.78, 25.26], [0.02, 1.87, 24.39], [1.79, 1.93, 24.25], [4.67, 1.83, 23.53], [3.12, 1.88, 23.23], [1.27, 3.9, 33.28], [3.98, 7.02, 33.63], [3.98, 4.68, 33.63], [3.1, 5.85, 32.85], [4.96, 5.85, 32.95], [1.93, 5.85, 31.68], [0.11, 5.85, 31.78], [4.27, 3.9, 31.0], [0.99, 7.01, 30.83], [0.99, 4.68, 30.83], [0.08, 5.85, 30.0], [1.86, 5.85, 29.96], [4.89, 5.85, 28.91], [3.1, 5.85, 28.91], [0.95, 3.9, 28.1], [3.98, 7.02, 28.02], [4.01, 4.68, 28.07], [3.14, 5.81, 27.14], [4.91, 5.83, 27.19], [1.9, 5.78, 26.05], [0.15, 5.83, 26.14], [4.15, 3.9, 25.16], [1.01, 7.02, 25.26], [0.94, 4.68, 25.13], [0.02, 5.93, 24.39], [1.8, 5.87, 24.25], [4.67, 5.97, 23.53], [3.12, 5.92, 23.23]], "largest_force_eV_per_A": 0.043}, "run_times": ["structure search with the learned potential PET-MAD and D3 (120 atoms): 457 s on 16 vCPUs (AMD EPYC).", "r²SCAN+rVV10 relaxation of a slab in our DFT code, 7 runs (56 to 120 atoms): 92 to 619 s each on 16 vCPUs (Intel Xeon).", "r²SCAN+rVV10 single point of a slab in our DFT code, 7 runs (56 to 120 atoms): 24 to 524 s each on 16 vCPUs (AMD EPYC, Intel Xeon)."]}